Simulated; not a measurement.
{"formula": "Tl4CrBr7", "space_group": "C2/m", "property": "relaxed structure and formation energy", "method": {"name": "r²SCAN+U+rVV10 (U = 1 eV on Cr)", "program": "our DFT code", "known_error": "On oxides and halides with a U in our tests, it missed measured formation enthalpies by 0.03 eV per atom and volumes by 2% on average. Its competing phases and elements may have used any of our builds. Put on one zero, their energies agreed within 0.13 meV per atom in nine of ten, but about one magnetic run in fifty ended in another state."}, "notes": ["A learned potential took the relaxation's first steps, and DFT finished it. No distortion of lower symmetry was looked for, except any that an order of spins or orbitals brings, so the crystal may be unstable against one.", "The values with spin–orbit coupling rest on a further run, with no atom moved and the spins started along c. All the others leave it out. In our tests on six compounds, our DFT code and VASP differed by 0.01 eV per atom on average in the coupling's effect on the formation energy.", "The hull is built from a list of measured and predicted phases of these elements, in the same method. Most of those were relaxed by a learned potential and then loosely by DFT, which in a few left the potential's cell as it was.", "The energies of the metals with a U, and of O₂, F₂ and Cl₂, each have a shift that is fitted to measured formation enthalpies.", "The states at the Fermi level are averaged over about 0.1 eV.", "A label such as Tl1 counts that element's sites, in the structure's order.", "The formation energy is relative to hcp Tl, Cr's fitted energy and solid Br₂.", "Our list of phases has no other structure of this formula, so none was compared.", "r²SCAN+U+rVV10 can choose the wrong magnetic order, or give one to a crystal that really has none."], "caution": "Some of these results are doubtful; see the notes after them.", "values": {"formation_energy_eV_per_atom": -0.917, "energy_above_hull_meV_per_atom": 58, "band_gap_eV": 0.0, "states_at_fermi_level_per_eV_per_atom": 0.16, "unenhanced_sommerfeld_coefficient_mJ_per_K2_per_mol_of_atoms": 0.38, "density_g_per_cm3": 6.27, "volume_Å3_per_atom": 31.51, "magnetic_order": "ferromagnetic", "kind_of_order_is_decided_in_this_method": false, "net_moment_μB_per_formula_unit": 3.06, "formation_energy_with_spin_orbit_eV_per_atom": -0.861, "band_gap_with_spin_orbit_eV": 0.0, "states_at_fermi_level_with_spin_orbit_per_eV_per_atom": 0.16, "dimensions_of_bonding": 3, "is_polar": false, "nearest_neighbours_Å": {"Cr–Br": 2.52, "Tl–Br": 2.96}, "neighbours": {"Tl1": "8 Br at 3.20 to 3.69 Å [1 more Br at 4.30 Å]", "Tl2": "6 Br at 2.96 to 3.44 Å and 1 Tl at 3.27 Å [2 more Br at 4.00 Å]", "Cr": "6 Br (4 at 2.52 and 2 at 2.57 Å) [CrBr₆ octahedron]", "Br1": "2 Cr at 2.57 Å (180° apart) and 4 Tl (2 at 3.44 and 2 at 3.69 Å)", "Br2": "1 Cr at 2.52 Å and 4 Tl (2 at 3.37 and 2 at 3.68 Å)", "Br3": "1 Cr at 2.52 Å and 4 Tl (2 at 3.19 and 2 at 3.58 Å)", "Br4": "4 Tl (1 at 2.96, 2 at 3.20 and 1 at 3.25 Å)"}, "lowest_mixture_of_other_formulas": [{"formula": "Tl3Cr2Br9", "space_group": "P6_3/m", "share_of_atoms": 0.583, "formation_energy_eV_per_atom": -0.99, "structure_is_by_analogy": true}, {"formula": "TlBr", "space_group": "Pm-3m", "share_of_atoms": 0.417, "formation_energy_eV_per_atom": -0.954, "structure_is_from": "the Materials Project"}], "energy_above_that_mixture_meV_per_atom": 58}, "structure": {"cell": {"a": 20.695, "b": 5.149, "c": 7.361, "beta": 105.37}, "sites": [["Tl", "4i", 0.3188, 0, 0.7668], ["Tl", "4i", 0.4239, 0, 0.3618], ["Cr", "2a", 0, 0, 0], ["Br", "2b", 0, 0.5, 0], ["Br", "4i", 0.0695, 0, 0.3378], ["Br", "4i", 0.1083, 0, 0.9037], ["Br", "4i", 0.2768, 0, 0.3091]], "relaxed_in": "r²SCAN+U+rVV10 (U = 1 eV on Cr)", "before_relaxation": {"source": "a calculated one from the Alexandria database", "space_group": "C2/m", "cell": {"a": 21.566, "b": 5.13, "c": 7.902, "beta": 106.24}, "sites": [["Tl", "4i", 0.3176, 0, 0.7411], ["Tl", "4i", 0.4236, 0, 0.3444], ["Cr", "2a", 0, 0, 0], ["Br", "2b", 0, 0.5, 0], ["Br", "4i", 0.0615, 0, 0.3233], ["Br", "4i", 0.1061, 0, 0.9251], ["Br", "4i", 0.2799, 0, 0.318]]}}, "notes_on_the_results": {"notes": ["Through its 8 Br, Tl1 shares faces with 4 Tl and 2 Cr, edges with 2 Tl, and corners with 8 Tl. Through its 6 Br, Tl2 shares faces with 2 Tl, edges with 2 Tl and 2 Cr, and corners with 8 Tl (Tl–Br–Tl 105 to 180°) and 2 Cr. Through its 6 Br, Cr shares faces with 4 Tl, edges with 4 Tl, and corners with 4 Tl and 2 Cr (Cr–Br–Cr 180°).", "The crystal's strongest bonds, judged by their lengths, formed layers before its relaxation, and now form a three-dimensional network. A bond that joins them, Tl–Tl, has shortened from 3.52 to 3.27 Å.", "The magnetic order is undecided, since the lowest states are too close to rank with confidence.", "Occupations of the d shells' natural orbitals, out of 1 for each spin, with U = 1 eV on Cr: Cr, majority 0.99 × 3, 0.53, 0.43 and minority 0.25, 0.18, 0.07 × 2, 0.06.", "The electrons with a U may settle in several states, and this is the lowest that a search found in this cell.", "The crystal comes out as a metal with its U, which suits insulators: a U favours moments, and an order of charges or orbitals that would open a gap can be missed."]}, "run_times": {"relaxation_and_ground_state": ["The learned potential PET-OMat, first guess at the structure, which DFT may not use (12 atoms): 11 s on 4 vCPUs (AMD EPYC).", "Our DFT code, r²SCAN+U+rVV10 single point, 9 runs (12 atoms): from 8 s (15 k-points, spin-polarised, light settings) to 24 s (30 k-points, spin-polarised) on 4 vCPUs (Intel Xeon), summing to 2.0 min.", "Our DFT code, r²SCAN+U+rVV10 single point, 18 runs (spin-polarised, light settings): from 6 s (12 atoms, 48 k-points) to 1.7 min (48 atoms, 48 k-points) on 16 vCPUs, summing to 6.4 min.", "Our DFT code, r²SCAN+U+rVV10 search for the lowest filling of the orbitals, 2 runs (12 atoms, 9 k-points, spin-polarised, light settings): 28 to 29 s each on 4 vCPUs (Intel Xeon).", "Our DFT code, r²SCAN+U+rVV10 relaxation, 4 runs (spin-polarised): from 37 s (12 atoms, 48 k-points, 8 steps) to 2.4 min (24 atoms, 120 k-points, 6 steps) on 16 vCPUs (Intel Xeon), summing to 5.4 min.", "Our DFT code, r²SCAN+U+rVV10 single point with band energies, 2 runs (12 atoms, 240 k-points, spin-polarised): 22 s (bands at 204 k-points) and 35 s (bands at 49 k-points) on 16 vCPUs.", "Our DFT code, r²SCAN+U+rVV10 single point with density of states (12 atoms, 48 k-points, 384-point k-mesh for the density of states, spin-polarised): 28 s on 16 vCPUs (Intel Xeon).", "Our DFT code, r²SCAN+U+rVV10+SOC single point with density of states (12 atoms, 48 k-points, 384-point k-mesh for the density of states): 81 s on 16 vCPUs (Intel Xeon).", "Together these used 4.1 vCPU-hours."]}}